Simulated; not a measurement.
{"formula": "Ge4SiS6", "space_group": "Cc", "property": "Seebeck coefficient against doping and temperature", "of": {"carriers": "electrons"}, "method": {"name": "Boltzmann equation at a constant relaxation time, on HSE06's bands with spin–orbit coupling, as our own script fitted them to its levels and r²SCAN's", "program": "The DFT code and BoltzTraP2 26.3.1", "known_error": "In our only tests with gaps over 1 eV in r²SCAN, on three oxides and TiCoSb, whose gaps reach 2.2 eV, it fell short of all 14 measured coefficients, typically by a third. Our checks add no k-points between the lines that a note describes, so a value can occasionally be off by several times what they show, above all where many bands cross near an edge, as in a supercell."}, "notes": ["Each mass is that of one parabolic band with as many electrons and the same conductivity or Seebeck coefficient.", "The values without an axis are for grains of all orientations side by side. In so low a symmetry the axes are the conductivity's principal ones, which are found anew at each doping and temperature.", "While one sign of carrier conducts, the coefficient depends on how the relaxation time changes with energy, and not on its length. The second set of values has scattering in proportion to the density of states, which in doped crystals missed measurements by more, nearly always falling short, and sometimes had the wrong sign.", "The highest power factor is sought among the dopings of 10¹⁷ to 10²¹ per cm³ that give the coefficient the carriers' own sign, and leave the Fermi level within 0.5 eV of the gap.", "Doping only moves the Fermi level in the static crystal's bands, which is crude at 10²¹ per cm³. Phonon drag and polarons are left out, and whether the crystal can be so doped or so heated isn't calculated.", "The remaining notes are on the crystal's structure and ground state.", "The gap in r²SCAN+rVV10 is typically 20 to 30% too narrow, by our tests."], "structure": {"cell": {"a": 13.762, "b": 6.585, "c": 12.298, "beta": 110.94}, "sites": [["Ge", "4a", 0, 0.0534, 0], ["Ge", "4a", 0.0424, 0.3742, 0.2851], ["Ge", "4a", 0.2261, 0.2797, 0.7194], ["Ge", "4a", 0.3701, 0.0943, 0.0613], ["Si", "4a", 0.3175, 0.2331, 0.2897], ["S", "4a", 0.0644, 0.2469, 0.4642], ["S", "4a", 0.2306, 0.2474, 0.11], ["S", "4a", 0.2505, 0.0004, 0.8622], ["S", "4a", 0.3068, 0.4968, 0.3863], ["S", "4a", 0.3717, 0.2288, 0.6609], ["S", "4a", 0.4812, 0.2301, 0.3225]], "relaxed_in": "r²SCAN+rVV10", "starting_structure": "a calculated one from the Alexandria database"}, "values": {"net_doping_per_cm3": [1e+18, 1e+19, 1e+20, 1e+21], "seebeck_coefficient_microvolt_per_K": {"300 K": [-575, -377, -184, -52], "600 K": [-656, -458, -262, -94], "900 K": [-702, -504, -307, -123]}, "seebeck_coefficient_with_scattering_by_density_of_states_microvolt_per_K": {"300 K": [-547, -349, -154, -2], "600 K": [-610, -411, -214, -35], "900 K": [-651, -453, -256, -69]}, "seebeck_coefficient_by_axis_microvolt_per_K": {"best conducting": {"300 K": [-569, -371, -177, -44], "600 K": [-645, -447, -251, -80], "900 K": [-689, -490, -293, -106]}, "second": {"300 K": [-586, -389, -196, -68], "600 K": [-677, -479, -284, -116], "900 K": [-725, -527, -330, -142]}, "third": {"300 K": [-606, -408, -212, -59], "600 K": [-686, -488, -291, -120], "900 K": [-737, -539, -342, -158]}}, "conductivity_over_relaxation_time_1e18_per_ohm_m_s": {"300 K": [0.027, 0.27, 2.6, 20], "600 K": [0.023, 0.23, 2.2, 17], "900 K": [0.019, 0.19, 1.8, 15]}, "conductivity_over_relaxation_time_by_axis_1e18_per_ohm_m_s": {"best conducting": {"300 K": [0.06, 0.6, 5.7, 39], "600 K": [0.048, 0.48, 4.6, 33], "900 K": [0.037, 0.37, 3.6, 27]}, "second": {"300 K": [0.013, 0.13, 1.4, 13], "600 K": [0.013, 0.13, 1.3, 12], "900 K": [0.012, 0.12, 1.2, 11]}, "third": {"300 K": [0.0066, 0.066, 0.7, 7.5], "600 K": [0.0072, 0.072, 0.73, 6.9], "900 K": [0.0068, 0.068, 0.68, 6.3]}}, "undoped_seebeck_coefficient_microvolt_per_K": {"900 K": -475}, "undoped_seebeck_coefficient_with_scattering_by_density_of_states_microvolt_per_K": {"900 K": -592}, "undoped_seebeck_coefficient_by_axis_microvolt_per_K": {"best conducting": {"900 K": -833}, "second": {"900 K": -243}, "third": {"900 K": 222}}, "undoped_conductivity_over_relaxation_time_1e18_per_ohm_m_s": {"900 K": 1.3e-05}, "undoped_conductivity_over_relaxation_time_by_axis_1e18_per_ohm_m_s": {"best conducting": {"900 K": 2.1e-05}, "second": {"900 K": 9.2e-06}, "third": {"900 K": 7.6e-06}}, "undoped_carriers_of_each_sign_per_cm3": {"900 K": 460000000000000.0}, "fermi_level_above_the_conduction_band_bottom_eV": {"300 K": [-0.12, -0.05, 0.02, 0.17], "600 K": [-0.28, -0.16, -0.04, 0.15], "900 K": [-0.47, -0.29, -0.11, 0.11]}, "conductivity_mass_in_electron_masses": {"300 K": [1.1, 1.1, 1.1, 1.4], "600 K": [1.2, 1.2, 1.3, 1.6], "900 K": [1.5, 1.5, 1.6, 1.9]}, "seebeck_mass_in_electron_masses": {"300 K": [1.9, 1.9, 1.8, 1.7], "600 K": [1.8, 1.8, 1.7, 1.7], "900 K": [1.7, 1.7, 1.7, 1.5]}, "highest_power_factor_over_relaxation_time_1e10_W_per_m_K2_s": {"300 K": 9.0, "600 K": 19, "900 K": 25}, "doping_at_that_power_factor_per_cm3": {"300 K": 1e+20, "600 K": 4e+20, "900 K": 5e+20}, "seebeck_coefficient_at_that_power_factor_microvolt_per_K": {"300 K": -157, "600 K": -162, "900 K": -178}, "gap_of_these_bands_eV": 2.15}, "ground_state": {"method": "r²SCAN+rVV10", "program": "dft", "energy_above_hull_meV_per_atom": 123, "magnetic_order": "none"}, "notes_on_the_results": {"notes": ["The bands are r²SCAN's, corrected by a fit to HSE06's own levels at 36 k-points. Near the edges the fit misses a point that is left out of it by about 3 meV, on average.", "The bands have a gap of 2.15 eV.", "Within 0.3 eV of their bottom, the conduction bands have minima at Γ (one valley) and at a point near k = (0.67, 0, −0.14) (2 valleys, 0.18 eV higher). Here k is in the reciprocal axes of the conventional cell. Valleys with a barrier of under 15 meV between them count as one. Where two bands cross, the interpolation can make the crossing look like a valley.", "The sums count the calculated bands' states within 1.2 eV of the band edges, with BoltzTraP2's limit on the Fermi function's argument (fd._FD_XMAX) set to 60. For the second set, our script finds the mean squared velocity at each energy in bins of 0.005 meV, on up to eight randomly shifted k-meshes.", "BoltzTraP2 interpolated the bands from 591 k-points that symmetry leaves distinct, and misses further points near the edges by about 1 meV. The crystal's lattice planes lie up to 11.5 Å apart, so each k-point near a band edge was put on a line of 12 across the zone, at right angles to those planes. As a check, the sums were repeated with lines of half as many, and with a Fourier series that is smoother from one line to the next, each time with other random shifts. That changes the given tables of Seebeck coefficients and conductivities by 1% or less, with a coefficient's size taken as at least 86 μV/K and at most 500.", "The undoped values hang on the gap, and the coefficient above all on the assumption that electrons and holes have the same relaxation time. At 900 K they hold only for a perfect crystal, since a real one's defects can outnumber so few carriers. At 300 and 600 K so few carriers cross the gap that they aren't given."]}, "run_times": {"this_property": ["r²SCAN single point, 2 runs (22 atoms): 8 s (24 k-points) and 10 s (81 k-points) on 16 vCPUs.", "r²SCAN single point with band energies (22 atoms, 24 k-points, bands at 65 k-points): 28 s on 16 vCPUs (AMD EPYC).", "r²SCAN single point with band energies, 2 runs (22 atoms, 24 k-points): 15 s (bands at 10 k-points) and 2.0 min (bands at 30 k-points) on 4 vCPUs.", "r²SCAN+SOC single point with band energies, 7 runs (22 atoms, 24 k-points): from 20 s (bands at 7 k-points) to 2.3 min (bands at 67 k-points) on 16 vCPUs (Intel Xeon), summing to 11 min.", "Gaussian-process model of a hybrid's correction to the bands, 3 runs: 2 to 3 s each on 4 vCPUs (Intel Xeon), summing to 8 s.", "HSE06+SOC single point with band energies, 5 runs (22 atoms, 15 k-points, bands at 6 k-points, light settings): 3.9 to 6.5 min each on 32 vCPUs (Intel Xeon), summing to 27 min.", "r²SCAN+SOC single point with band energies, 5 runs (22 atoms, 24 k-points, bands at 75 k-points): 1.8 to 10 min each on 16 vCPUs (Intel Xeon), summing to 23 min.", "BoltzTraP2, band interpolation and Boltzmann transport, 3 runs (22 atoms, 30 bands): from 27 s (591 irreducible k-points) to 40 s (510 irreducible k-points) on 4 vCPUs (Intel Xeon), summing to 97 s.", "BoltzTraP2, band interpolation and search for valleys (22 atoms, 30 bands, 222 irreducible k-points): 2 s on 4 vCPUs (Intel Xeon).", "Together these used 24 vCPU-hours."]}}